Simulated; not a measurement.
{"formula": "Zr6RuZn5", "space_group": "Cmmm", "property": "Mössbauer parameters", "of": {"nucleus": "99Ru"}, "method": {"name": "r²SCAN", "program": "dft", "known_error": "In our tests its isomer shifts missed 11 measured ones by 0.06 mm/s on average, of a range of 1.9."}, "notes": ["The parameters are for atoms at rest. Velocities are for the γ ray of 89.4 keV. The coupling is eQVzz, for the excited level's tabulated quadrupole moment Q of +231 mb (Stone, IAEA, INDC(NDS)-0833, 2021).", "The isomer shift is against Ru metal, from the density at the nucleus by a straight line that is fitted to the measured shifts of 11 sites. Four of those are complex ions, which we calculated in salts of our own choice. We haven't compared this nucleus's calculated couplings with measured ones."], "values": {"sites": {"Ru": {"isomer_shift_mm_per_s": 0.13, "quadrupole_coupling_mm_per_s": 0.13, "Vzz_1e21_V_per_m2": 1.7, "asymmetry": 0.42, "Vzz_axis": "along b"}}}, "structure": {"cell": {"a": 4.681, "b": 14.036, "c": 6.642}, "sites": [["Zr", "4k", 0, 0, 0.2486], ["Zr", "8n", 0, 0.3357, 0.2472], ["Ru", "2b", 0.5, 0, 0], ["Zn", "2c", 0.5, 0, 0.5], ["Zn", "4i", 0, 0.1663, 0], ["Zn", "4j", 0, 0.1704, 0.5]], "relaxed_in": "r²SCAN", "starting_structure": "a calculated one from the Alexandria database"}, "ground_state": {"method": "r²SCAN", "program": "dft", "energy_above_hull_meV_per_atom": 22, "magnetic_order": "none"}, "notes_on_the_results": {"notes": ["By Löwdin's projections, Ru's d orbitals hold 7.40 electrons, and dxy + dx²−y² − (dxz + dyz)/2 − dz² is +0.02, with z along the axis of Vzz. These counts move charge from anions to cations, so they compare only between sites with like neighbours, and to about 0.03 electron. A positive imbalance makes Vzz more positive, but uneven p orbitals, which aren't counted, often outweigh it."]}, "run_times": {"this_property": ["r²SCAN single point with electric field gradients, 2 runs (12 atoms): 10 s (432 k-points) and 21 s (900 k-points) on 16 vCPUs (AMD EPYC).", "r²SCAN single point (12 atoms, 432 k-points): 15 s on 16 vCPUs (AMD EPYC).", "Together these used 12 vCPU-minutes."]}}